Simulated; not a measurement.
{"formula": "La5IrGa2", "space_group": "Pbam", "property": "Bader charges", "method": {"name": "r²SCAN, with Bader's analysis of the density", "program": "our DFT code", "known_error": "In our tests on over 100 crystals, our DFT code's and VASP's mean charges of an element differed by 0.01 e in the median, and by about 0.3 e at most, in perchlorates, where our DFT code's match a calculation with all the electrons."}, "notes": ["Sites are numbered by element in the order of the structure's list, and are given only where an element's atoms differ by 0.05 e or more.", "A Bader charge is not an oxidation state: in a salt it's usually smaller, and in an alloy it also counts how the atoms share the space.", "Our own script averages the atoms' charges, and gives any maximum of the density on a bond between two like atoms of a non-metal or metalloid to those atoms.", "Electrons between the atoms, as in an electride, count as an atom's unless the density has a maximum there.", "The values leave out spin–orbit coupling."], "values": {"mean_charges_e": {"La": 1.13, "Ir": -2.2, "Ga": -1.72}, "charges_of_unlike_sites_e": {"La1": 0.96, "La2": 1.19, "La3": 1.14}, "mean_basin_volumes_Å3": {"La": 26.6, "Ir": 35.2, "Ga": 35.1}}, "structure": {"cell": {"a": 8.088, "b": 12.32, "c": 4.78}, "sites": [["La", "2a", 0, 0, 0], ["La", "4g", 0.145, 0.2959, 0], ["La", "4h", 0.1868, 0.5751, 0.5], ["Ir", "2c", 0, 0.5, 0], ["Ga", "4h", 0.071, 0.8326, 0.5]], "relaxed_in": "r²SCAN", "starting_structure": "a calculated one from the Alexandria database"}, "ground_state": {"method": "r²SCAN", "program": "our DFT code", "energy_above_hull_meV_per_atom": 0, "magnetic_order": "none"}, "run_times": {"this_property": ["Our DFT code, r²SCAN single point with Bader charges (16 atoms, 192 k-points): 23 s on 16 vCPUs (AMD EPYC)."]}}